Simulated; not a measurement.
{"material": "amorphous SiO₂/largely crystalline HfO₂ with an oxide layer of 75% Tc and 25% Nb", "family": "dipole layers between amorphous silica and largely crystalline hafnia", "design": {"dopant": "Nb", "codopant": "Tc", "share": 75}, "added_cations_1e14_per_cm2": {"Nb": 1.81, "Tc": 5.44}, "method": "Learned potentials made this structure. NEP89 quenched the two films, and PET-MAD relaxed them, and then, with every mass set to 25 u, melted the middle of the stack at 5000 K, held it at 3200 K for 4.5 ps, cooled it to 1400 K in 9 ps and then to 100 K, and relaxed it. r²SCAN at 500 eV (PAW, Γ point, dipole correction) then relaxed it for up to 12 steps, towards 0.12 eV/Å. Atoms tagged 0 stayed where the potentials put them, and those tagged 2 moved as one body. The undoped stacks' and crystalline oxides' values were calculated beforehand in the DFT code, with the same PAW files. A threshold shift is the vacuum step of a blank, which is the same stack with a layer of HfO₂, less this stack's. In trials with Tc alone, no chain of bonds joined the silica to the hafnia in 8 of 11 cells. The shift of such a cell is that of two separate faces with the oxide between them, and not of a bonded gate stack.", "check_against_measurements": "This method missed its check: for six elements, differences between mean shifts were 0.32 V off, where 0.25 was allowed and predicting no change gives 0.44. That supports a large change's direction, and not its size. The other quantities are unchecked. No measured shift was compared for Nb. No measured shift was compared for Tc.", "limits": "There is no silicon channel, gate metal or fixed charge, and the layer was put at the interface by hand. The potentials have no explicit long-range electrostatics. PET-MAD's energies favour large dipoles more than r²SCAN's do, so it probably exaggerates differences between layers. The slab's free faces can set its gap. The melt's height is fixed by an assumed volume for each oxide, which the added thickness mostly repeats.", "note": "This is one small glass. Its step scatters from glass to glass by 0.6 to 1.2 V, depending on the layer, so only the mean of many is a prediction. A state's shares are as the DFT code divides it among the atoms, and another division would give other shares.", "zero_of_the_shifts": "The blank only adds HfO₂ to HfO₂, which should shift nothing, yet its vacuum step lies 0.26 ± 0.05 V from that of the stack with no layer, for an unknown cause. So the zero of these shifts is unsure by about that much, and those from the blank were mostly more negative than the measured ones.", "r2SCAN": {"vacuum_step_hafnia_less_silica_eV": -2.109, "slab_gap_eV": 0.989, "highest_filled_state_shares": {"O": 0.97, "Si": 0.03, "Hf": 0.0, "Tc": 0.0, "Nb": 0.0}, "lowest_empty_state_shares": {"O": 0.47, "Si": 0.0, "Hf": 0.03, "Tc": 0.51, "Nb": 0.0}, "threshold_shift_V": 0.432, "largest_force_left_eV_per_angstrom": 0.111, "dopants": {"Nb": {"effective_coordination_number": 5.81, "oxygen_bond_angstrom": 2.003, "share_of_its_oxygens_on_Si": 0.0, "share_of_its_oxygens_on_Hf": 1.0}, "Tc": {"effective_coordination_number": 4.03, "oxygen_bond_angstrom": 1.728, "share_of_its_oxygens_on_Si": 0.0, "share_of_its_oxygens_on_Hf": 0.52}}, "Si_O_Si_bridges": 48, "oxygens_on_one_Si": 0, "O_O_bonds": 0}, "structure_from_the_learned_potentials": {"cell_angstrom": [10.5, 10.5, 32.0], "elements": "O O O O Si O O Si Si Si O O Si O O O O Si Si O O O O O Si Si O Si O O O O O Si Si Si O Si Si Si Si O O O O O O Si O O O O O O O O O O Si Si Si O O Si O O Si O O O Si O O O Hf O O Hf O O O Hf O O Hf O Hf Hf O O O O Hf Hf Hf O O O Hf Hf O O O O O O O Hf Hf Hf Hf O O Hf Hf O O O O Hf O O Hf Hf O Hf O Hf O O O Hf O O O O O O Hf O O O O O Tc O O O O O O O O O Tc O Tc O O O O Tc O O Tc Nb O O O O O O Tc O O O O Nb", "tags": "0100101111100111011011101001101010000000011100100110101000010000011011102121121212222122211211122112222222111111122211111211211212121212222212111111111111111111111111111111111111", "positions_angstrom": [[6.782, 2.084, 7.58], [9.468, 8.421, 10.629], [2.41, 1.189, 8.378], [6.141, 0.869, 5.341], [1.208, 6.462, 12.104], [6.708, 7.78, 6.609], [5.39, 7.352, 12.378], [10.45, 0.907, 11.596], [10.33, 5.29, 9.859], [6.557, 8.408, 11.924], [2.465, 3.13, 11.965], [4.824, 8.987, 5.462], [7.979, 6.825, 7.027], [4.936, 2.062, 12.052], [4.535, 6.111, 10.134], [0.892, 6.344, 10.51], [10.348, 5.186, 8.263], [2.477, 0.315, 9.781], [8.418, 7.402, 9.93], [9.706, 1.882, 7.983], [1.381, 0.773, 10.857], [7.992, 8.391, 12.76], [8.848, 5.863, 10.303], [5.014, 4.557, 7.778], [5.26, 0.71, 11.185], [10.426, 5.354, 6.647], [1.465, 5.712, 6.195], [0.904, 3.564, 11.97], [2.183, 9.284, 9.366], [2.702, 5.34, 8.473], [0.234, 3.858, 10.498], [10.083, 3.88, 6.091], [0.038, 2.276, 12.48], [9.359, 0.531, 8.817], [7.016, 2.098, 5.968], [4.957, 0.007, 6.069], [5.346, 5.989, 5.519], [6.513, 0.741, 8.438], [1.21, 9.049, 8.101], [5.143, 7.518, 6.129], [9.977, 2.309, 6.437], [6.95, 7.869, 10.429], [10.034, 10.147, 12.536], [0.836, 4.997, 12.764], [9.336, 6.486, 6.152], [7.905, 10.429, 8.456], [3.876, 0.252, 10.53], [2.366, 6.455, 7.346], [0.948, 1.643, 6.102], [5.952, 9.938, 11.945], [6.193, 1.153, 9.948], [7.331, 5.355, 7.216], [7.663, 9.774, 20.93], [8.602, 1.874, 5.628], [4.1, 3.558, 10.006], [1.222, 7.476, 7.891], [6.362, 3.542, 5.568], [3.753, 7.246, 6.992], [2.174, 0.802, 6.782], [4.323, 6.276, 11.766], [5.979, 4.816, 6.497], [10.334, 9.829, 8.376], [5.356, 10.391, 7.667], [4.13, 4.898, 9.094], [1.809, 9.721, 6.754], [2.812, 6.762, 12.203], [4.028, 3.36, 11.634], [3.577, 0.885, 5.961], [9.373, 0.945, 10.379], [4.541, 4.746, 12.33], [9.552, 8.627, 12.241], [8.545, 7.534, 8.347], [7.641, 5.591, 24.833], [2.271, 6.982, 22.927], [2.389, 6.71, 25.129], [2.32, 3.255, 21.11], [2.815, 7.666, 18.76], [9.391, 1.458, 25.13], [5.499, 6.782, 19.113], [7.639, 8.117, 24.64], [7.575, 1.772, 20.999], [4.139, 4.126, 26.229], [4.131, 2.87, 24.646], [5.89, 8.082, 26.592], [2.389, 1.461, 25.131], [4.675, 9.288, 20.372], [5.891, 6.708, 25.124], [4.138, 9.375, 26.227], [2.392, 5.276, 26.659], [9.45, 9.512, 22.689], [0.442, 7.178, 20.672], [0.636, 8.116, 24.643], [7.657, 8.403, 22.5], [10.132, 3.0, 18.899], [3.998, 2.823, 22.494], [5.892, 5.274, 26.653], [0.637, 2.867, 24.648], [2.41, 9.438, 22.385], [4.04, 8.415, 22.562], [5.89, 1.459, 25.129], [9.39, 2.831, 26.601], [2.387, 8.083, 26.599], [5.889, 0.023, 26.656], [2.39, 0.025, 26.657], [4.139, 0.344, 24.837], [7.639, 2.867, 24.645], [0.764, 5.028, 21.888], [9.322, 5.667, 21.348], [7.592, 3.099, 22.533], [0.685, 3.065, 22.52], [9.27, 0.524, 21.273], [6.164, 1.972, 16.391], [0.384, 9.835, 20.647], [0.639, 9.372, 26.228], [7.64, 9.371, 26.226], [9.39, 0.021, 26.657], [9.26, 4.184, 22.734], [10.355, 2.336, 20.805], [4.123, 6.844, 21.263], [5.948, 0.478, 21.143], [9.399, 7.003, 22.931], [7.64, 0.342, 24.839], [0.916, 6.47, 18.788], [3.431, 3.276, 19.429], [9.389, 8.08, 26.595], [0.68, 8.41, 22.376], [9.975, 6.445, 17.305], [7.641, 4.125, 26.226], [5.813, 1.692, 22.904], [9.389, 5.274, 26.655], [1.604, 2.742, 18.521], [0.64, 4.123, 26.232], [2.335, 1.788, 23.069], [5.889, 2.834, 26.597], [7.472, 5.39, 17.999], [0.64, 0.34, 24.838], [0.642, 5.589, 24.839], [2.388, 2.834, 26.602], [9.392, 6.708, 25.126], [4.131, 8.119, 24.643], [1.796, 0.227, 14.176], [4.139, 5.593, 24.838], [2.975, 4.489, 23.076], [1.79, 5.51, 16.9], [4.47, 8.136, 19.007], [3.464, 3.454, 17.31], [9.38, 1.667, 22.994], [5.527, 3.344, 18.712], [7.562, 7.853, 16.75], [3.512, 0.656, 16.279], [6.265, 0.697, 18.847], [7.496, 4.53, 20.954], [0.792, 0.151, 16.892], [0.394, 8.508, 18.369], [2.165, 10.279, 15.754], [5.956, 6.953, 22.986], [1.819, 3.794, 16.681], [2.498, 8.624, 15.835], [2.349, 0.039, 19.014], [8.219, 2.695, 18.125], [9.824, 0.794, 18.938], [8.259, 6.312, 16.814], [4.462, 4.457, 20.879], [2.026, 3.367, 15.082], [6.561, 2.17, 17.995], [2.608, 5.461, 21.562], [5.789, 9.519, 22.63], [0.214, 7.59, 12.768], [8.114, 5.536, 15.324], [2.402, 5.236, 19.541], [4.406, 1.781, 20.644], [0.057, 3.446, 16.88], [0.734, 10.145, 18.818], [5.924, 4.34, 22.865], [7.571, 6.942, 21.09], [10.072, 4.945, 19.472], [4.931, 8.954, 17.638], [5.975, 5.658, 21.501]]}, "structure_after_r2SCAN": {"cell_angstrom": [10.5, 10.5, 32.0], "elements": "O O O O Si O O Si Si Si O O Si O O O O Si Si O O O O O Si Si O Si O O O O O Si Si Si O Si Si Si Si O O O O O O Si O O O O O O O O O O Si Si Si O O Si O O Si O O O Si O O O Hf O O Hf O O O Hf O O Hf O Hf Hf O O O O Hf Hf Hf O O O Hf Hf O O O O O O O Hf Hf Hf Hf O O Hf Hf O O O O Hf O O Hf Hf O Hf O Hf O O O Hf O O O O O O Hf O O O O O Tc O O O O O O O O O Tc O Tc O O O O Tc O O Tc Nb O O O O O O Tc O O O O Nb", "tags": "0100101111100111011011101001101010000000011100100110101000010000011011102121121212222122211211122112222222111111122211111211211212121212222212111111111111111111111111111111111111", "positions_angstrom": [[6.782, 2.084, 7.58], [9.482, 8.423, 10.627], [2.41, 1.189, 8.378], [6.141, 0.869, 5.341], [1.221, 6.452, 12.095], [6.708, 7.78, 6.609], [5.411, 7.339, 12.383], [10.457, 0.902, 11.588], [10.323, 5.287, 9.856], [6.566, 8.409, 11.92], [2.471, 3.12, 11.925], [4.824, 8.987, 5.462], [7.979, 6.825, 7.027], [4.94, 2.061, 12.056], [4.538, 6.109, 10.137], [0.897, 6.329, 10.508], [10.348, 5.186, 8.263], [2.481, 0.312, 9.774], [8.427, 7.405, 9.928], [9.706, 1.882, 7.983], [1.376, 0.774, 10.837], [8.006, 8.397, 12.753], [8.85, 5.87, 10.31], [5.014, 4.557, 7.778], [5.26, 0.709, 11.185], [10.426, 5.354, 6.647], [1.465, 5.712, 6.195], [0.912, 3.557, 11.949], [2.191, 9.281, 9.361], [2.702, 5.34, 8.473], [0.223, 3.853, 10.495], [10.083, 3.88, 6.091], [0.061, 2.267, 12.484], [9.359, 0.531, 8.817], [7.016, 2.098, 5.968], [4.957, 0.007, 6.069], [5.346, 5.989, 5.519], [6.513, 0.741, 8.438], [1.21, 9.049, 8.101], [5.143, 7.518, 6.129], [9.977, 2.309, 6.437], [6.961, 7.879, 10.428], [10.07, 10.139, 12.542], [0.873, 4.983, 12.759], [9.336, 6.486, 6.152], [7.905, 10.429, 8.456], [3.873, 0.259, 10.536], [2.366, 6.455, 7.346], [0.948, 1.643, 6.102], [5.944, 9.931, 11.948], [6.192, 1.148, 9.951], [7.331, 5.355, 7.216], [8.278, 9.552, 20.569], [8.602, 1.874, 5.628], [4.113, 3.556, 10.001], [1.222, 7.476, 7.891], [6.362, 3.542, 5.568], [3.753, 7.246, 6.992], [2.174, 0.802, 6.782], [4.333, 6.271, 11.764], [5.979, 4.816, 6.497], [10.334, 9.829, 8.376], [5.356, 10.391, 7.667], [4.13, 4.898, 9.094], [1.809, 9.721, 6.754], [2.824, 6.76, 12.199], [4.038, 3.356, 11.622], [3.577, 0.885, 5.961], [9.367, 0.938, 10.387], [4.541, 4.741, 12.334], [9.571, 8.623, 12.235], [8.545, 7.534, 8.347], [8.243, 5.368, 24.459], [2.867, 6.754, 22.566], [2.991, 6.487, 24.756], [2.924, 3.026, 20.73], [3.487, 7.369, 18.414], [9.993, 1.235, 24.757], [6.194, 6.45, 18.868], [8.241, 7.894, 24.267], [8.181, 1.545, 20.633], [4.741, 3.903, 25.856], [4.733, 2.646, 24.272], [6.492, 7.859, 26.218], [2.991, 1.238, 24.757], [5.294, 9.024, 19.995], [6.494, 6.485, 24.75], [4.741, 9.152, 25.854], [2.994, 5.053, 26.285], [10.078, 9.286, 22.293], [1.06, 6.977, 20.303], [1.238, 7.893, 24.269], [8.272, 8.185, 22.13], [10.71, 2.8, 18.512], [4.607, 2.603, 22.113], [6.495, 5.051, 26.279], [1.24, 2.644, 24.274], [3.011, 9.214, 22.019], [4.644, 8.19, 22.194], [6.493, 1.236, 24.755], [9.992, 2.608, 26.227], [2.989, 7.86, 26.225], [6.492, -0.2, 26.282], [2.993, -0.198, 26.283], [4.741, 0.121, 24.463], [8.241, 2.643, 24.271], [1.353, 4.794, 21.531], [9.925, 5.438, 20.994], [8.17, 2.883, 22.156], [1.288, 2.833, 22.139], [9.872, 0.312, 20.908], [6.841, 1.611, 16.0], [1.052, 9.659, 20.25], [1.242, 9.149, 25.854], [8.242, 9.148, 25.852], [9.993, -0.202, 26.284], [9.845, 3.953, 22.36], [10.965, 2.101, 20.413], [4.694, 6.638, 20.876], [6.552, 0.252, 20.768], [10.014, 6.782, 22.566], [8.243, 0.119, 24.465], [1.471, 6.241, 18.397], [4.028, 3.056, 19.043], [9.991, 7.857, 26.222], [1.302, 8.168, 22.047], [10.426, 6.332, 17.058], [8.244, 3.902, 25.852], [6.424, 1.46, 22.535], [9.991, 5.051, 26.281], [2.19, 2.52, 18.093], [1.243, 3.9, 25.858], [2.942, 1.577, 22.694], [6.491, 2.611, 26.223], [7.951, 4.919, 16.984], [1.243, 0.117, 24.464], [1.244, 5.366, 24.465], [2.991, 2.61, 26.229], [9.994, 6.485, 24.752], [4.733, 7.896, 24.269], [2.363, -0.011, 13.786], [4.741, 5.37, 24.464], [3.608, 4.285, 22.671], [2.294, 5.379, 16.538], [5.141, 7.804, 18.681], [4.041, 3.419, 16.975], [9.992, 1.438, 22.614], [6.102, 3.031, 18.289], [8.024, 7.591, 16.264], [4.136, 0.469, 15.853], [6.867, 0.411, 18.49], [8.09, 4.314, 20.567], [1.43, -0.005, 16.531], [1.12, 8.329, 18.01], [2.782, 10.085, 15.361], [6.546, 6.717, 22.594], [2.373, 3.646, 16.345], [3.096, 8.433, 15.49], [3.014, -0.167, 18.61], [8.798, 2.424, 17.816], [10.446, 0.569, 18.509], [8.854, 6.125, 16.199], [5.049, 4.254, 20.454], [2.594, 3.164, 14.772], [7.164, 1.866, 17.608], [3.196, 5.24, 21.161], [6.393, 9.288, 22.258], [0.235, 7.587, 12.762], [9.09, 5.684, 14.595], [2.941, 4.994, 19.176], [5.017, 1.553, 20.275], [0.593, 3.324, 16.536], [1.382, 9.966, 18.457], [6.495, 4.102, 22.451], [8.188, 6.726, 20.73], [10.653, 4.722, 19.116], [5.623, 8.578, 17.298], [6.572, 5.45, 21.092]]}, "run_times": ["melt and quench of 2 cells with the learned potential PET-MAD, 64 runs (178 atoms): 2,289 to 5,426 s each on 4 vCPUs (AMD EPYC, Intel Xeon).", "r²SCAN relaxation, 127 runs (178 atoms): 216 to 880 s each on 16 vCPUs (AMD EPYC, Intel Xeon).", "HSE06 single point, 4 runs (178 atoms): 954 to 1,669 s each on 16 vCPUs (AMD EPYC, Intel Xeon)."]}